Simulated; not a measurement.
{"formula": "Pd2Pt3Sn2", "space_group": "C2/m", "property": "electric field gradients and quadrupole couplings", "method": {"name": "r²SCAN", "program": "our DFT code", "known_error": "These runs use's own PAW data, which differ from the ground state's."}, "notes": ["The gradients are for atoms at rest. Vzz is the tensor's principal value of largest size. A coupling is the size of eQVzz/h, for the isotope's tabulated quadrupole moment Q (Stone, IAEA, INDC(NDS)-0833, 2021). A site's number counts its element's sites in the structure's order.", "Spin–orbit coupling is left out, which can move the gradients at and beside Pt and Sn. In our tests it moved some heavy elements' by next to nothing, and Bi's in Bi₂Se₃ by over half."], "caution": "Some of these results are doubtful; see the notes after them.", "structure": {"cell": {"a": 8.693, "b": 3.992, "c": 7.993, "beta": 117.49}, "sites": [["Pd", "4i", 0.2433, 0, 0.8663], ["Pt", "2a", 0, 0, 0], ["Pt", "4i", 0.2529, 0, 0.3788], ["Sn", "4i", 0.5013, 0, 0.2613]], "relaxed_in": "r²SCAN", "starting_structure": "a calculated one from the Alexandria database"}, "values": {"sites": {"Pd": {"Vzz_1e21_V_per_m2": 4.89, "asymmetry": 0.16, "isotope": "105Pd", "quadrupole_coupling_size_MHz": 78.1, "highest_NQR_line_MHz": 23.3}, "Pt1": {"Vzz_1e21_V_per_m2": -12.1, "asymmetry": 0.35, "Vzz_axis": "at 47° to its shortest bond (to Pd)"}, "Pt2": {"Vzz_1e21_V_per_m2": 19.9, "asymmetry": 0.53, "Vzz_axis": "at 55° to its shortest bond (to Sn)"}, "Sn": {"Vzz_1e21_V_per_m2": -7.83, "asymmetry": 0.14}}}, "ground_state": {"method": "r²SCAN", "program": "our DFT code", "energy_above_hull_meV_per_atom": 71, "magnetic_order": "none"}, "notes_on_the_results": {"notes": ["By Löwdin's projections in our DFT code, Pt1's d orbitals hold 9.14 electrons, and dxy + dx²−y² − (dxz + dyz)/2 − dz² is −0.06, with z along the axis of Vzz; Pt2's d orbitals hold 9.11 electrons, and dxy + dx²−y² − (dxz + dyz)/2 − dz² is −0.01, with z along the axis of Vzz. These counts move charge from anions to cations, so they compare only between sites with like neighbours, and to about 0.03 electron. A positive imbalance makes Vzz more positive, but uneven p orbitals, which aren't counted, often outweigh it.", "The gradient at Pd, Pt1 and Pt2 is what is left of large parts that cancel. In our repeats of gradients over 0.3 × 10²¹ V/m² that passed our other checks, our DFT code's and VASP's sizes differed by over a quarter at 3 of 36 sites of Pd.", "At Pd and Sn, a coarser mesh of k-points may change the gradient by up to a quarter, or by 0.04 × 10²¹ V/m² where it is small.", "We haven't compared a gradient at Pt1 and Pt2 with measurement, so the known error doesn't cover it."]}, "run_times": {"this_property": ["Our DFT code, r²SCAN single point with electric field gradients (7 atoms, 3,630 k-points): 40 s on 16 vCPUs (Intel Xeon).", "Our DFT code, r²SCAN single point with electric field gradients on a coarser k-mesh as a check (7 atoms, 1,728 k-points): 4.5 min on 4 vCPUs (Intel Xeon).", "Our DFT code, r²SCAN single point (7 atoms, 810 k-points): 23 s on 16 vCPUs (AMD EPYC).", "Together these used 35 vCPU-minutes."]}}